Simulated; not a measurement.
{"formula": "CuHg2InS4", "space_group": "Pmn2_1", "property": "point defect", "of": {"defect": "Cu on In's site"}, "method": {"name": "r²SCAN supercell at one k-point, searched from several starting structures in PBEsol, corrected for its size, and set against HSE06's band edges", "program": "VASP 6.6.1, with our DFT code for the band edges and the permittivity, and pydefect 0.10.1 for the correction", "known_error": "This sort of defect wasn't checked systematically, but donors' levels deeper than 0.1 eV were 0.4 eV from measured ones on average, and anion vacancies' 0.6 eV; formation energies were 0.5 eV off for Schottky and Frenkel pairs, nearly all in halides, and a like calculation of neutral oxygen vacancies was 0.8 eV off; those tests had no host whose gap r²SCAN closes."}, "notes": ["Charges from 0 to −4 were calculated, in a supercell of 48 atoms whose images lie 9.7 Å apart. There, at one mean-value k-point, away from Γ, VASP relaxed 18 defect structures with PBEsol, and then, with r²SCAN, the best at each charge that the defect held. A relaxation stops, often at its first step in the second functional, once it is predicted to gain under 4 meV more in the first or 8 meV in the second, and that gain is counted. One that runs out of steps may have up to 50 meV left. The size correction (after Kumagai and Oba) uses a static permittivity of 15.2 to 17.7 by axis, from our DFT code's perturbation theory with r²SCAN. That functional gives this crystal next to no gap, so the permittivity is a rough one, from a coarse k-mesh that avoids the points of high symmetry.", "Where Cu has a partly filled d or f shell, its levels are less sure, since r²SCAN misplaces such a shell.", "Only the nearest neighbours are listed, so longer bonds may be left out.", "The remaining notes are on the crystal's structure and ground state.", "r²SCAN puts Cu's and Ag's filled d levels too high, so such a compound's gap is typically 0.6 to 1.1 eV too narrow, and can close."], "caution": "Some of these results are doubtful; see the notes after them.", "structure": {"cell": {"a": 8.022, "b": 7.059, "c": 6.648}, "sites": [["Cu", "2a", 0, 0.1621, 0], ["Hg", "4b", 0.2488, 0.3318, 0.4942], ["In", "2a", 0, 0.8377, 0.4979], ["S", "2a", 0, 0.1577, 0.6538], ["S", "2a", 0, 0.8601, 0.1239], ["S", "4b", 0.2359, 0.3202, 0.1069]], "relaxed_in": "r²SCAN", "starting_structure": "a calculated one from the Alexandria database"}, "values": {"host_band_gap_eV": 0.72, "stable_charges": [0, -1], "further_charges_may_be_stable": true, "transition_levels": [{"charges": "0/-1", "above_valence_band_eV": null, "below_conduction_band_eV": null}], "formation_energy_with_fermi_level_at_valence_band_top_eV": {"0": null, "-1": 1.09, "-2": 2.03}, "formation_energy_with_fermi_level_in_mid_gap_eV": 0.73, "growth_for_these_energies": {"favours_the_defect": "most", "chemical_potentials_from_elements_at_0_K_eV": {"Cu": -0.45, "In": -1.72}, "in_equilibrium_with": ["the phases into which the crystal would decompose, in its place", "solid CuInS₂ from the Materials Project", "solid Cu₂InS₃ from Alexandria"]}, "opposite_growth": {"chemical_potentials_from_elements_at_0_K_eV": {"Cu": -0.31, "In": -1.29}, "in_equilibrium_with": ["the phases into which the crystal would decompose, in its place", "elemental Hg", "solid HgS from the Materials Project", "solid CuInS₂ from the Materials Project", "solid HgIn₂S₄ from the Materials Project"], "adds_to_formation_energy_eV": 0.29}, "unpaired_electrons": {"-1": 1}}, "ground_state": {"method": "r²SCAN", "program": "our DFT code", "energy_above_hull_meV_per_atom": 15, "magnetic_order": "none"}, "notes_on_the_results": {"notes": ["Aligned by the mean electrostatic potential, HSE06's valence-band top lies 0.53 eV below r²SCAN's, and its conduction-band bottom 0.18 eV above r²SCAN's, whose gap is 0.01 eV with the supercell's settings. Since its bands meet or nearly do, r²SCAN's edges needn't be the same states as HSE06's, so whatever rests on them is rough. Spin–orbit coupling is left out, and may narrow that gap by up to a few tenths of an eV. Unless it is said below, a deep level stays put while those edges move, so its depth changes by that edge's shift.", "The level (0/−1) isn't given: a further hole may well be held like the one before it, but this method can't show how deeply. It isn't known whether the defect can turn positive.", "At a charge of −1, with one unpaired electron and 32% of the atoms' spin on two Cu, it has 4 S at 2.28 to 2.32 Å, where In had 4 S at 2.49 Å.", "These energies put the crystal 15 meV per atom above its competing phases of other formulas, which is within the functional's error, so it is taken as level with them, which narrows the chemical potentials' range or fixes them.", "These further numbers aren't settled. By r²SCAN's own states, at 0, −1 and −2, (0/−1) lies 0.49 eV inside the valence band. A carrier in a wide orbital is counted from its band edge there, and moves with it from r²SCAN to HSE06. The energy of so spread a hole depends on the cell. At its one k-point, the perfect crystal's highest filled level lies 0.11 eV below the valence-band top.", "The closed shell at a charge of −2 didn't come out stable, but may be, since in r²SCAN the size correction and the valence-band top's move to HSE06's come to over two thirds of its level's height.", "These numbers aren't settled, and are only for information. With the Fermi level at the valence-band top, the formation energy came out at 1.06 eV or less at a charge of 0. A bound isn't a run's energy, but that of the next charge with a weakly bound carrier added."]}, "run_times": {"this_property": ["Our DFT code, r²SCAN single point (16 atoms, 36 k-points): 11 s on 4 vCPUs (AMD EPYC 9R45).", "Our DFT code, HSE06 single point, 2 runs (16 atoms, 54 k-points): 1.8 to 2.6 min each on 16 vCPUs (AMD EPYC).", "Our DFT code, HSE06 single point with band energies (16 atoms, 54 k-points, bands at 4 k-points): 7.6 min on 16 vCPUs (AMD EPYC).", "Our DFT code, r²SCAN single point with band energies (16 atoms, 54 k-points, bands at 4 k-points): 28 s on 4 vCPUs (Intel Xeon 6975P-C).", "Our DFT code, r²SCAN DFPT permittivity and Born charges with their ground state (16 atoms, 36 k-points): 22 min on 4 vCPUs (AMD EPYC 9R45).", "Our DFT code, r²SCAN DFPT Γ-point phonons with their ground state (16 atoms, 36 k-points): 38 min on 16 vCPUs (AMD EPYC).", "pydefect, finite-size charge corrections, 16 runs: 1 to 3 s each on 4 vCPUs, summing to 31 s.", "Its runs, timed or not, include those on the perfect crystal, and any on an element, but not those behind its hull of competing phases."]}}